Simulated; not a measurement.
{"formula": "Nb5SnB2", "space_group": "I4/mcm", "property": "optical response and colour of a metal", "method": {"name": "r²SCAN", "program": "dft", "known_error": "In our tests on 21 metals, its reflectance near 633 nm missed the measured one by 4 percentage points in the median, but by 19 to 28 in copper, TiN and AuAl₂, and in an earlier test by 38 in VN."}, "notes": ["The spectrum is that of independent particles, without local fields or spin–orbit coupling. The free electrons' damping isn't calculated, but taken as 0.1 eV. The transitions between bands are smeared by 0.1 eV, and their lifetimes, which would smooth peaks and dips, are left out.", "A reflectance is a flat surface's at normal incidence, and the colour is that of its mirror reflection in daylight. They and ε are means over polarisations. The film is free-standing and has that mean ε, and the sunlight is AM1.5G. The sphere is far smaller than the wavelength, and a value for a range is a mean over photon energy.", "The lowest plasmon is taken as the first energy at which ε₁ rises through zero with an ε₂ under 2, or under 5 if that zero is sharp. The strongest peak of energy loss can lie far higher. Over 8 eV ε₁ often grazes zero, so the plasmon can be many eV wide, and another zero could have counted. Its energy hasn't been tested against measurement."], "structure": {"cell": {"a": 6.387, "c": 12.084}, "sites": [["Nb", "4c", 0, 0, 0], ["Nb", "16l", 0.1653, 0.6653, 0.129], ["Sn", "4a", 0, 0, 0.25], ["B", "8h", 0.3805, 0.8805, 0]], "relaxed_in": "r²SCAN", "starting_structure": "a calculated one from the Alexandria database"}, "values": {"unscreened_plasma_energy_of_free_electrons_eV": 2.79, "polarisation_of_plasmon_and_onset": "none, as they are those of the mean ε", "lowest_plasmon_eV": 20.27, "interband_onset_eV": null, "reflectance_percent": {"450 nm": 47, "550 nm": 50, "633 nm": 54, "650 nm": 54}, "permittivity_at_633_nm": {"ε1": 2.8, "ε2": 23}, "interband_ε2": {"0.5 eV": 50, "0.75 eV": 48, "1 eV": 38, "1.25 eV": 32, "1.5 eV": 31, "2 eV": 22, "3 eV": 16, "5 eV": 12}, "colour_CIELAB": {"L*": 77, "a*": 2, "b*": 4, "C*": 4}, "sunlight_absorbed_by_an_opaque_piece_percent": 45, "daylight_through_a_10_nm_film_percent": 23, "width_of_hyperbolic_range_eV": 0.0, "absorption_of_a_small_sphere_in_water_um2_per_um3": {"400 to 700 nm": 12, "700 to 1350 nm": 4.2}, "mean_interband_ε2_from_800_to_2500_nm": 39}, "ground_state": {"method": "r²SCAN", "program": "dft", "energy_above_hull_meV_per_atom": 57, "magnetic_order": "none"}, "notes_on_the_results": {"notes": ["The mean ε₁ first rises through zero at 0.37 eV, but with an ε₂ of 63 that is too damped to count as a plasmon. The lowest zero that is sharp, or has little loss, is the plasmon at 20.27 eV.", "The mean ε₂ of the transitions between bands is already over 1 at 0.3 eV, the lowest energy that is looked at, so no onset is given. A clear window, in which it stays under 1 just above the plasmon, is looked for only where the plasmon lies under 5 eV.", "The absorption of a small sphere of it in water has no strong, clear peak between 0.5 and 5 eV, but rises to 43 μm² per μm³ by 5 eV. The sphere's plasmon needs ε₁ near −3.5 and a small ε₂.", "From 4.28 eV to 5.29 eV, ε₁ is negative for one polarisation and positive for another. But to count as hyperbolic it has to be larger in size than ε₂ in both, and no such range is 0.05 eV wide. Within that stretch it comes nearest at 4.92 eV, where ε is −1.1 + 12i across c and 0.89 + 12i along c."]}, "run_times": {"this_property": ["r²SCAN single point with independent-particle optics (16 atoms, 245 k-points, 211 bands, k·p interpolation between the k-points): 1.9 min on 4 vCPUs (AMD EPYC)."]}}